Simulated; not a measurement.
{"formula": "RbY2CuS4", "space_group": "Cmcm", "property": "Seebeck coefficient against doping and temperature", "of": {"carriers": "electrons"}, "method": {"name": "Boltzmann equation at a constant relaxation time, on HSE06's bands with spin–orbit coupling, as our own script fitted them to its levels and r²SCAN's", "program": "The DFT code and BoltzTraP2 26.3.1", "known_error": "In our only tests with gaps over 1 eV in r²SCAN, on three oxides and TiCoSb, whose gaps reach 2.2 eV, it fell short of all 14 measured coefficients, typically by a third."}, "notes": ["BoltzTraP2 interpolated the bands from 158 k-points that symmetry leaves distinct, and misses further points near the edges by about 1 meV.", "Each mass is that of one parabolic band with as many electrons and the same conductivity or Seebeck coefficient.", "While one sign of carrier conducts, the coefficient depends on how the relaxation time changes with energy, and not on its length. The second set of values has scattering in proportion to the density of states, which in doped crystals missed measurements by more, nearly always falling short, and sometimes had the wrong sign.", "The highest power factor is sought among the dopings of 10¹⁷ to 10²¹ per cm³ that give the coefficient the carriers' own sign, and leave the Fermi level within 0.5 eV of the gap.", "Doping only moves the Fermi level in the static crystal's bands, which is crude at 10²¹ per cm³. Phonon drag and polarons are left out, and whether the crystal can be so doped or so heated isn't calculated.", "The remaining notes are on the crystal's structure and ground state.", "r²SCAN puts Cu's and Ag's filled d levels too high, so such a compound's gap is typically 0.6 to 1.1 eV too narrow, and can close."], "caution": "Some of these results are doubtful; see the notes after them.", "structure": {"cell": {"a": 3.975, "b": 13.706, "c": 13.747}, "sites": [["Rb", "4c", 0, 0.107, 0.25], ["Y", "8f", 0, 0.3656, 0.0618], ["Cu", "4c", 0, 0.8343, 0.25], ["S", "4a", 0, 0, 0], ["S", "4c", 0, 0.424, 0.25], ["S", "8f", 0, 0.2601, 0.6092]], "relaxed_in": "r²SCAN", "starting_structure": "a calculated one from the Materials Cloud three-dimensional crystals database, as copied in the data set Massive Atomic Diversity"}, "values": {"net_doping_per_cm3": [1e+18, 1e+19, 1e+20, 1e+21], "seebeck_coefficient_microvolt_per_K": {"300 K": [-465, -271, -106, -23], "600 K": [-560, -363, -179, -47], "900 K": [-614, -417, -225, -67]}, "seebeck_coefficient_with_scattering_by_density_of_states_microvolt_per_K": {"300 K": [-412, -221, -67, -11], "600 K": [-503, -307, -128, -27], "900 K": [-558, -361, -174, -47]}, "seebeck_coefficient_by_axis_microvolt_per_K": {"a": {"300 K": [-466, -272, -109, -27], "600 K": [-565, -368, -185, -54], "900 K": [-622, -424, -234, -76]}, "b": {"300 K": [-465, -271, -106, -12], "600 K": [-558, -361, -175, -22], "900 K": [-605, -407, -214, -32]}, "c": {"300 K": [-454, -260, -88, 0], "600 K": [-527, -330, -138, -1], "900 K": [-565, -367, -171, -11]}}, "conductivity_over_relaxation_time_1e18_per_ohm_m_s": {"300 K": [0.046, 0.46, 4.5, 35], "600 K": [0.044, 0.44, 4.3, 35], "900 K": [0.042, 0.42, 4.1, 34]}, "conductivity_over_relaxation_time_by_axis_1e18_per_ohm_m_s": {"a": {"300 K": [0.093, 0.93, 9.2, 83], "600 K": [0.091, 0.91, 9.0, 82], "900 K": [0.089, 0.89, 8.8, 80]}, "b": {"300 K": [0.032, 0.32, 3.1, 21], "600 K": [0.03, 0.3, 2.9, 19], "900 K": [0.028, 0.28, 2.7, 18]}, "c": {"300 K": [0.014, 0.14, 1.2, 2.7], "600 K": [0.011, 0.11, 0.97, 2.7], "900 K": [0.0088, 0.087, 0.77, 2.6]}}, "fermi_level_above_the_conduction_band_bottom_eV": {"300 K": [-0.07, -0.01, 0.09, 0.38], "600 K": [-0.21, -0.08, 0.06, 0.38], "900 K": [-0.36, -0.18, 0.02, 0.37]}, "conductivity_mass_in_electron_masses": {"300 K": [0.61, 0.61, 0.63, 0.79], "600 K": [0.64, 0.64, 0.66, 0.81], "900 K": [0.67, 0.67, 0.69, 0.84]}, "seebeck_mass_in_electron_masses": {"300 K": [0.8, 0.8, 0.83, 0.78], "600 K": [0.84, 0.84, 0.86, 0.78], "900 K": [0.85, 0.85, 0.86, 0.76]}, "highest_power_factor_over_relaxation_time_1e10_W_per_m_K2_s": {"300 K": 5.1, "600 K": 15, "900 K": 24}, "doping_at_that_power_factor_per_cm3": {"300 K": 7e+19, "600 K": 2e+20, "900 K": 3e+20}, "seebeck_coefficient_at_that_power_factor_microvolt_per_K": {"300 K": -124, "600 K": -135, "900 K": -150}, "gap_of_these_bands_eV": 1.98}, "ground_state": {"method": "r²SCAN", "program": "dft", "energy_above_hull_meV_per_atom": 0, "magnetic_order": "none"}, "notes_on_the_results": {"notes": ["The bands are r²SCAN's, corrected by a fit to HSE06's own levels at 48 k-points. Near the edges the fit misses a point that is left out of it by about 8 meV, on average.", "The bands have a gap of 1.98 eV, against a gap of 1.21 eV in r²SCAN with spin–orbit coupling.", "Within 0.3 eV of their bottom, the conduction bands have minima at the zone-boundary point k = (0, 1, 0) (one valley). Here k is in the reciprocal axes of the conventional cell. Near the valence band's top the fit misses one of HSE06's own levels by 35 meV. Valleys with a barrier of under 15 meV between them count as one.", "The values without an axis are for grains of all orientations side by side. It can conduct under 5% as well along c as it does at best, so the coefficient there is of little use."]}, "run_times": {"this_property": ["r²SCAN+SOC single point with band energies, 5 runs (16 atoms, 24 k-points): from 13 s (bands at 6 k-points) to 47 s (bands at 96 k-points) on 16 vCPUs (AMD EPYC), summing to 2.3 min.", "Gaussian-process model of a hybrid's correction to the bands, 4 runs: 1 to 2 s each on 4 vCPUs (AMD EPYC), summing to 7 s.", "HSE06+SOC single point with band energies, 3 runs (16 atoms, 12 k-points, light settings): from 84 s (bands at 12 k-points) to 2.2 min (bands at 18 k-points) on 32 vCPUs (AMD EPYC), summing to 5.2 min.", "BoltzTraP2, band interpolation and Boltzmann transport (16 atoms, 9 bands, 158 irreducible k-points): 4 s on 4 vCPUs (AMD EPYC).", "BoltzTraP2, band interpolation and search for valleys (16 atoms, 9 bands, 158 irreducible k-points): 2 s on 4 vCPUs (AMD EPYC).", "Together these used 3.4 vCPU-hours."]}}